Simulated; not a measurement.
{"formula": "Zr6ZnN", "space_group": "P-1", "property": "relaxed structure and formation energy", "method": {"name": "r²SCAN", "program": "dft", "known_error": "On alloys and other crystals with few anions or none in our tests, it missed measured formation enthalpies by 0.05 eV per atom and volumes by 1.5% on average. Its competing phases and elements may have used one too. Put on one zero, their energies agreed within 0.13 meV per atom in nine of ten, but about one magnetic run in fifty ended in another state."}, "notes": ["A learned potential took the relaxation's first steps, and DFT finished it. No distortion of lower symmetry was looked for, except any that an order of spins or orbitals brings, so the crystal may be unstable against one.", "The hull is built from a list of measured and predicted phases of these elements, in the same method. Most of those were relaxed by a learned potential and then loosely by DFT, which in a few left the potential's cell as it was.", "In our tests the cohesive energies of 22 transition metals missed by 0.4 eV per atom on average, and a compound carries its elements' errors in proportion.", "The states at the Fermi level are averaged over about 0.1 eV.", "A label such as Zr1 counts that element's sites, in the structure's order.", "The formation energy is relative to ω-Zr (lower in r²SCAN than its usual form), hcp Zn and N₂ molecules.", "Our list of phases has no other structure of this formula, so none was compared."], "structure": {"cell": {"a": 5.088, "b": 5.783, "c": 5.929, "alpha": 80.92, "beta": 66.72, "gamma": 89.62}, "sites": [["Zr", "2i", 0.1016, 0.6293, 0.7521], ["Zr", "2i", 0.2643, 0.1782, 0.4853], ["Zr", "2i", 0.4353, 0.7097, 0.1575], ["Zn", "1a", 0, 0, 0], ["N", "1h", 0.5, 0.5, 0.5]], "relaxed_in": "r²SCAN", "before_relaxation": {"source": "a calculated one from the Alexandria database", "space_group": "P-1", "cell": {"a": 5.122, "b": 5.794, "c": 5.948, "alpha": 80.84, "beta": 66.77, "gamma": 89.77}, "sites": [["Zr", "2i", 0.099, 0.6265, 0.75], ["Zr", "2i", 0.2679, 0.1753, 0.4833], ["Zr", "2i", 0.4351, 0.7082, 0.1571], ["Zn", "1a", 0, 0, 0], ["N", "1h", 0.5, 0.5, 0.5]]}}, "values": {"formation_energy_eV_per_atom": -0.519, "energy_above_hull_meV_per_atom": 113, "cohesive_energy_eV_per_atom": 5.57, "band_gap_eV": 0.0, "states_at_fermi_level_per_eV_per_atom": 0.78, "unenhanced_sommerfeld_coefficient_mJ_per_K2_per_mol_of_atoms": 1.84, "density_g_per_cm3": 6.59, "volume_Å3_per_atom": 19.74, "magnetic_order": "none", "dimensions_of_bonding": 3, "is_polar": false, "nearest_neighbours_Å": {"Zr–N": 2.2, "Zr–Zn": 2.72}, "neighbours": {"Zr1": "1 N at 2.20 Å, 1 Zn at 2.72 Å and 10 Zr at 2.86 to 3.53 Å", "Zr2": "1 N at 2.25 Å, 1 Zn at 2.82 Å and 11 Zr at 2.87 to 3.49 Å", "Zr3": "1 N at 2.33 Å, 2 Zn at 3.06 and 3.11 Å and 12 Zr at 3.19 to 3.53 Å", "Zn": "8 Zr at 2.72 to 3.11 Å [cube]", "N": "6 Zr (2 at 2.20, 2 at 2.25 and 2 at 2.33 Å) [NZr₆ octahedron]"}, "lowest_mixture_of_other_formulas": [{"formula": "Zr3ZnN", "space_group": "Cmcm", "share_of_atoms": 0.625, "formation_energy_eV_per_atom": -1.012, "structure_is_from": "the Materials Project"}, {"formula": "Zr", "share_of_atoms": 0.375}], "energy_above_that_mixture_meV_per_atom": 113}, "notes_on_the_results": {"notes": ["No lower state came from starting with parallel or opposed spins."]}, "run_times": {"relaxation_and_ground_state": ["The learned potential PET-MAD, first guess at the structure, which DFT may not use (8 atoms): 11 s on 4 vCPUs (Intel Xeon).", "r²SCAN single point, 12 runs: from 13 s (8 atoms, 210 k-points, spin-polarised, light settings) to 58 s (16 atoms, 108 k-points, spin-polarised, light settings) on 4 vCPUs, summing to 6.1 min.", "r²SCAN single point (8 atoms, 640 k-points): 10 s on 16 vCPUs (AMD EPYC).", "r²SCAN relaxation (8 atoms, 280 k-points, 6 steps): 13 s on 16 vCPUs (AMD EPYC).", "r²SCAN single point with band energies (8 atoms, 336 k-points, bands at 775 k-points): 17 s on 16 vCPUs (AMD EPYC).", "Together these used 36 vCPU-minutes."]}}